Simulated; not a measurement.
{"formula": "C11H11BrN2O2", "space_group": "P2_1", "property": "refractive index and optical absorption", "method": {"name": "r²SCAN+rVV10 by independent particles, moved to HSE06's gap, without excitons, local fields, phonons or spin–orbit coupling", "program": "dft", "known_error": "In our tests on three crystals of molecules or rare-gas atoms the refractive index was 6 to 9% too high, partly because their relaxed cells are denser than the measured ones."}, "notes": ["Local fields, which are strong in a molecule or a molecular ion, would lower the index most along its bonds, and can halve the birefringence, though they hardly changed a carbonate's.", "The onsets rest on HSE06's gap, which is too narrow in such crystals, and leave out excitons, which lower a real edge and so take back much of that error, or reverse it. In our two tests, that gap lay 0.3 and 0.4 eV above the measured edge of absorption.", "Coordinates of k are in the reciprocal axes of the conventional cell."], "caution": "The crystal's structure or ground state is in some doubt; see the notes after the results.", "structure": {"cell": {"a": 5.089, "b": 16.326, "c": 6.547, "beta": 108.14}, "sites": [["C", "2a", 0.0404, 0, 0.3394], ["C", "2a", 0.1236, 0.914, 0.4051], ["C", "2a", 0.1017, 0.0436, 0.1817], ["C", "2a", 0.1258, 0.5529, 0.5762], ["C", "2a", 0.1208, 0.3542, 0.6524], ["C", "2a", 0.1557, 0.6285, 0.6916], ["C", "2a", 0.2496, 0.5441, 0.4163], ["C", "2a", 0.3082, 0.6939, 0.6502], ["C", "2a", 0.3017, 0.3574, 0.8827], ["C", "2a", 0.4004, 0.61, 0.3775], ["C", "2a", 0.4301, 0.6844, 0.4906], ["H", "2a", 0.0215, 0.1655, 0.0699], ["H", "2a", 0.0471, 0.2918, 0.6104], ["H", "2a", 0.2282, 0.911, 0.5789], ["H", "2a", 0.2243, 0.0272, 0.0799], ["H", "2a", 0.2731, 0.894, 0.3264], ["H", "2a", 0.2567, 0.3691, 0.5562], ["H", "2a", 0.2325, 0.4884, 0.3233], ["H", "2a", 0.335, 0.7502, 0.7418], ["H", "2a", 0.3853, 0.4179, 0.9341], ["H", "2a", 0.4637, 0.3113, 0.9179], ["H", "2a", 0.4449, 0.2326, 0.5448], ["O", "2a", 0.341, 0.1593, 0.8301], ["O", "2a", 0.4532, 0.0308, 0.8558], ["N", "2a", 0.016, 0.6204, 0.8369], ["N", "2a", 0.4569, 0.0997, 0.7794], ["Br", "2a", 0.0909, 0.3315, 0.0842]], "relaxed_in": "r²SCAN+rVV10", "starting_structure": "a measured one from the Crystallography Open Database"}, "values": {"refractive_index_at_long_wavelengths": 1.89, "electronic_permittivity": 3.57, "refractive_index_at_589_nm": 2.02, "refractive_index_at_589_nm_by_polarisation": {"at 47° from a": 1.65, "along b": 1.94, "at 29° from c": 2.4}, "birefringence_at_long_wavelengths": 0.562, "birefringence_at_589_nm": 0.75, "abbe_number": null, "onset_of_direct_absorption_at_1_per_μm_eV": 2.44, "onset_above_band_gap_eV": 0.0, "onset_of_direct_absorption_at_10_per_μm_eV": 3.45, "direct_absorption_at_589_nm_per_μm": 0, "efficiency_of_an_ideal_solar_cell_0.5_μm_thick_by_direct_absorption_percent": 13.2}, "ground_state": {"method": "r²SCAN+rVV10", "program": "dft", "energy_above_hull_meV_per_atom": 329, "magnetic_order": "none"}, "notes_on_the_results": {"notes": ["Every transition is moved up by 0.74 eV, which makes the least direct gap 2.44 eV, as in HSE06. That is also its band gap.", "The transition across r²SCAN+rVV10's least direct gap, at the zone-boundary point k = (0.5, 0, 0), is weak: its Kane energy 2|p|²/m is 0.30 eV, as a mean over polarisations. That is summed over the 2 transitions within about 0.03 eV of the lowest. The first transition at that point whose mean Kane energy is 1 eV or more lies 1.02 eV higher.", "The polarisations' onsets lie close together: their spread, from where one reaches 1 per μm to where all do, is 0.06 eV.", "Up to 9 eV, the mean ε₂, smoothed by 0.1 eV, has 6 peaks, of which the lowest in energy and the most prominent are 0.91 at 2.6 eV, 4.3 at 3.6 eV, 2.1 at 4.5 eV and 4.8 at 5.4 eV.", "The mean index rises by 0.1561 from 656 to 486 nm, for an Abbe number of 6.5, which doesn't count, since the crystal absorbs at or near those wavelengths.", "Sunlight (AM1.5G) offers 7.0 mA/cm² above the band gap of 2.44 eV, of which a film 500 nm thick on a mirror, with no reflection at its front, absorbs 6.7. With only the radiative loss of a perfect absorber with that gap, a film's efficiency would be 13.2%.", "The remaining notes are on the crystal's structure and ground state.", "Its volume ends 7% smaller than in the measured structure from which it began. The calculation leaves out thermal and zero-point expansion.", "In our tests on crystals of molecules, so narrow a gap in r²SCAN+rVV10 was typically 25 to 40% narrower than HSE06's, which may itself be too narrow."]}, "run_times": {"this_property": ["HSE06 single point with band energies (54 atoms, 20 k-points, bands at 6 k-points): 43 s on 32 vCPUs (Intel Xeon).", "r²SCAN+rVV10 single point with independent-particle optics (54 atoms, 48 k-points, 212 bands, k·p interpolation between the k-points): 88 s on 16 vCPUs (Intel Xeon).", "r²SCAN+rVV10 single point with independent-particle optics (54 atoms, 48 k-points, 1 k-point for the optics, 70 empty bands): 41 s on 16 vCPUs (Intel Xeon).", "Together these used 57 vCPU-minutes."]}}